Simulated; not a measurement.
{"step": "Al(CH3)I* → Al(CH3)* + I*", "face": "η₂-CuAl(001)", "about": "Part of a network of reactions for the thermal atomic layer deposition of CuAl on itself. The slab was cut from the crystal at rev-vdW-DF2's lattice (a = 12.064, b = 4.085, c = 6.914 Å), and is 11.3 Å thick, with its lowest 70% of atoms held and Al and Cu outermost. That cell is monoclinic, with β = 124.9°. In rev-vdW-DF2 it had the lowest surface energy of 43 endings of 6 low-index faces that aren't polar, each in its smallest cell, at chemical potentials midway between those of the film's equilibria with its two neighbouring solids. In rev-vdW-DF2's tests of this slab with Cl, CO and an adatom, a finer k-mesh than the energies' moved an energy of adsorption by up to 0.02 eV (1.6%), a wider cell (where the site was the same) by 0.01 eV (1.1%), and more held layers by 0.05 eV (3.6%), where the percentages are of those energies' mean size. The film is taken to be this form of the crystal, though it may grow in another, or be amorphous.", "method": "Plane-wave PAW DFT in our DFT code. rev-vdW-DF2 made the structures and vibrations, from starts that learned potentials proposed, and r²SCAN+rVV10, optB88-vdW and RPBE are single points on those structures. optB88-vdW is close kin to rev-vdW-DF2, so their agreement shows little, and RPBE has no dispersion, so it binds large fragments too weakly. A star marks what is adsorbed. Each fragment is alone in its cell on a clean face, where a film that grows is crowded and rough. Energies are electronic, with no zero-point energy unless they say so. The slab is Al60Cu55, with its lowest 80 atoms held, in a cell of 1.23 nm² by 30 Å, with a dipole correction. Its k-mesh is 2×2 shifted for structures and 3×3 shifted for energies, which are extrapolated from a Gaussian smearing of 0.2 eV. Each energy had a search for lower electronic states. rev-vdW-DF2's also tested for a magnet, and the other methods have spin only where it found one. Wavenumbers are with the slab held still, so by the reduced mass the stretch of a bond to one of its atoms is too low, by up to about half where that atom is much the lighter. Reactants and products are each at their lowest found, and apart, from runs that aren't among those timed here. Atoms count as bonded within 1.22 times the sum of their covalent radii plus 0.1 Å, and hollows of different stacking aren't told apart.", "search": "The learned potential PET-MAD began 18 scans and 40 guesses with the bonds half made, and refined the lowest, which it also tried at 24 other places. Another learned potential climbed from 32 copies of the lowest tops. DFT tried 4 of the lowest paths, and a lower one may exist. Moves between sites and conformers are taken to be faster than the step. One calculator jumped between all these structures, which is the likely cause of any warning on its trajectory's energy.", "known_errors": ["Against 15 barriers of small molecules on Ru, Rh, Ir and NiAl, derived from measurements (three are those of functionals that match molecular beams, one of them RPBE), the mean absolute error was 0.41 eV (46% of the mean size) in rev-vdW-DF2, 0.50 (55%) in r²SCAN+rVV10, 0.35 (39%) in optB88-vdW and 0.16 (18%) in RPBE. On average rev-vdW-DF2 put the 7 from the gas 0.56 eV (77%) too low, the 5 splittings on the surface 0.29 eV (31%) too low and the 3 recombinations 0.28 eV (22%) too high. In rev-vdW-DF2, 29 differences between them of over 0.2 eV (0.87 on average) were 58% off, and 86% had the right sign. So rev-vdW-DF2 missed our pass mark (0.2 eV and 25%, with differences under 50% off and 85% right in sign). RPBE met it. Trends between faces are barely tested. No measured case had a halogen, a precursor or a large ligand, or was on Mo or a silicide.", "In all 26 whole reactions that were checked against tabulated enthalpies (of metal halides, carbonyls and RuO₄), all four methods put the way from the gaseous precursor to the film too far uphill, by a mean 1.6 to 1.9 eV a molecule (47% to 57% of the mean size). Their spread doesn't show this error, and how it's shared among the steps is unknown.", "A random 162 steps were searched again on PET-MAD alone, about three times as hard and from another seed. In rev-vdW-DF2 its top was over 0.1 eV lower (about 14% of a typical barrier) in 24, and that much higher in 11. Only 10 of the lower ones were converged saddles that lead to the products, and those were at most 0.5 eV lower.", "As a test of the program alone, VASP made r²SCAN+rVV10 single points on the same structures for 1099 steps of smaller fragments without spin. Its barriers differed from our DFT code's by a mean 0.004 eV (0.6% of their mean size), and by at most 0.03."], "outcome": "The top is a saddle that was converged on DFT's forces, with a negative curvature along its mode. DFT relaxations from its two sides gave the structures before and after it. Those could stop at 0.05 eV/Å, so either may be a shelf and no true minimum.", "top_above_the_reactants_eV": {"rev-vdW-DF2": 0.22, "r²SCAN+rVV10": 0.25, "optB88-vdW": 0.24, "RPBE": 0.24, "range": "0.03 eV, 13% of their mean size (0.03 eV without RPBE)"}, "reaction_energy_eV": {"rev-vdW-DF2": -0.07, "r²SCAN+rVV10": 0.07, "optB88-vdW": -0.11, "RPBE": -0.14, "range": "0.21 eV, of values near zero (0.18 eV without RPBE)", "signs": "differ"}, "rates": {"about": "By transition-state theory, at kT/h over the highest in free energy of the top and the two sides, with no tunnelling, diffusion or count of equivalent paths. Where two fragments meet, a constant is per site, and is to be multiplied by both coverages. The adsorbate's atoms vibrate harmonically on a rigid slab, with imaginary modes and those under 50 cm⁻¹ raised to that, which understates the entropy of what is loosely bound.", "°C": [200, 300, 400], "forward": {"rev-vdW-DF2_zero_point_change_to_the_top_eV": -0.01, "rev-vdW-DF2_prefactor_over_the_top_at_300_°C_per_s": "2.7e+12", "log10_rate_constant_per_s": {"rev-vdW-DF2": [10.2, 10.6, 10.9], "r²SCAN+rVV10": [9.9, 10.3, 10.7], "optB88-vdW": [10.0, 10.4, 10.7], "RPBE": [9.9, 10.4, 10.7], "range": [0.3, 0.3, 0.2], "range_without_RPBE": [0.3, 0.3, 0.2]}}, "backward": {"rev-vdW-DF2_zero_point_change_to_the_top_eV": 0.0, "rev-vdW-DF2_prefactor_over_the_top_at_300_°C_per_s": "1.6e+12", "log10_rate_constant_per_s": {"rev-vdW-DF2": [9.2, 9.7, 10.1], "r²SCAN+rVV10": [10.4, 10.7, 10.9], "optB88-vdW": [8.6, 9.2, 9.7], "RPBE": [8.1, 8.8, 9.3], "range": [2.3, 1.9, 1.6], "range_without_RPBE": [1.8, 1.5, 1.2]}}}, "in_rev-vdW-DF2": {"apart": {"Al(CH3)I*": "Al to 2 Al and 1 Cu; I to 1 Al", "Al(CH3)*": "Al to 3 Al and 1 Cu", "I*": "I to 2 Al"}, "along_the_path": {"before": {"eV_against_the_top_on_the_structures_mesh": -0.15, "parting_Al1–I6_Å": 2.73, "bonded": "Al to 3 Al and 2 Cu; I to 1 Al"}, "top": {"eV_against_the_top_on_the_structures_mesh": 0.0, "parting_Al1–I6_Å": 3.42, "bonded": "Al to 3 Al and 2 Cu; I to 2 Al"}, "after": {"eV_against_the_top_on_the_structures_mesh": 0.0, "parting_Al1–I6_Å": 3.59, "bonded": "Al to 3 Al and 2 Cu; I to 2 Al"}}, "at_the_top": {"bonds_to_the_slab_Å": {"Al1–Al(s)": [2.58, 2.79, 2.83], "Al1–Cu(s)": [2.65, 2.69], "I6–Al(s)": [2.88, 2.9]}, "own_bonds_Å": {"Al1–C2": 1.98, "C2–H3": 1.1, "C2–H4": 1.1, "C2–H5": 1.1}, "bader_charge_e": "not given, as its basins were doubtful", "work_function_eV": {"clean": 4.09, "with_it": 4.33}, "d_band_centre_of_the_bonded_atoms_when_clean_eV": -3.68, "largest_move_of_a_slab_atom_Å": 0.33, "wavenumbers_cm-1": "15 42 52 70 85 89 131 161 192 593 623 638 1145 1389 1393 2934 3014 3029", "structure_Å": "Al1 0.00 0.00 1.45; C2 -0.35 0.70 3.27; H3 0.36 1.50 3.53; H4 -0.27 -0.11 4.01; H5 -1.37 1.12 3.32; I6 2.53 -2.09 2.43; Cu(s) 0.19 0.02 -1.23; Al(s) 2.39 -0.42 0.08; Al(s) -1.20 1.92 -0.25; Cu(s) 1.27 1.88 0.08; Al(s) -1.02 -2.02 0.22; Al(s) 2.46 -3.93 0.19"}}, "doubts": ["Some of these results are doubtful; see the notes after them."], "notes_on_the_results": {"doubts": ["On a rigid slab the saddle has no imaginary mode, so its lowest one is left out of the rates."]}, "run_times": ["a search for a fragment's poses with the learned potential PET-MAD (121 atoms): 700 s on 16 vCPUs (AMD EPYC).", "a search for a step's saddles with the learned potential PET-MAD (121 atoms): 1,114 s on 16 vCPUs (Intel Xeon).", "rev-vdW-DF2 search for a saddle and its ends in our DFT code, with the learned potential PET-MAD choosing the steps, 2 runs (121 atoms): 693 to 985 s each on 16 vCPUs (AMD EPYC).", "rev-vdW-DF2 relaxation of a slab in our DFT code (115 atoms): 109 s on 16 vCPUs (Intel Xeon).", "rev-vdW-DF2 single point on a slab in our DFT code, with a search for lower electronic states, 3 runs (115 to 121 atoms): 36 to 840 s each on 16 vCPUs (AMD EPYC, Intel Xeon).", "r²SCAN+rVV10 single point on a slab in our DFT code, with a search for lower electronic states, 2 runs (115 to 121 atoms): 228 to 368 s each on 16 vCPUs (AMD EPYC, Intel Xeon).", "optB88-vdW single point on a slab in our DFT code, with a search for lower electronic states, 2 runs (115 to 121 atoms): 135 to 152 s each on 16 vCPUs (Intel Xeon).", "RPBE single point on a slab in our DFT code, with a search for lower electronic states, 2 runs (115 to 121 atoms): 51 to 85 s each on 16 vCPUs (AMD EPYC).", "searches for saddles and their ends with a learned potential, and not DFT (121 atoms): 9 s on one shared H100.", "rev-vdW-DF2 force constants of an adsorbate by finite differences in our DFT code (121 atoms): 2,875 s on 16 vCPUs (Intel Xeon)."]}